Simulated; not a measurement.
{"formula": "NaLiHSiB3O8", "space_group": "P2_1/c", "property": "relaxed structure and ground state", "method": {"name": "optB88-vdW", "program": "VASP 6.6.1", "in_general": "The crystal is relaxed with density functional theory in VASP, a plane-wave PAW code, using optB88-vdW, a nonlocal van der Waals functional, with spin. DFT starts from a learned potential's guess (PET-MAD or PET-OMat) where that lies near the starting structure, and from the starting structure too where the guess goes far. A few collinear magnetic orders are tried wherever a moment survives, and the relaxation keeps the starting symmetry unless such an order lowers it. All this is at 0 K, for perfectly ordered crystals, without zero-point energy, spin–orbit coupling or a Hubbard U. VASP gives the energies, forces and stresses, and our own optimiser moves the atoms and the cell, with the stress corrected for the finite cutoff."}, "structure": {"cell": {"a": 6.753, "b": 13.845, "c": 7.675, "beta": 124.05}, "sites": [["Na", "4e", 0.032, 0.0083, 0.2448], ["Li", "4e", 0.4579, 0.198, 0.1316], ["H", "4e", 0.3094, 0.6156, 0.0476], ["Si", "4e", 0.0433, 0.7477, 0.7053], ["B", "4e", 0.2326, 0.1505, 0.6867], ["B", "4e", 0.3185, 0.6494, 0.5805], ["B", "4e", 0.464, 0.0045, 0.7136], ["O", "4e", 0.0262, 0.1525, 0.7091], ["O", "4e", 0.1228, 0.6572, 0.357], ["O", "4e", 0.1884, 0.2226, 0.5255], ["O", "4e", 0.2474, 0.0505, 0.6185], ["O", "4e", 0.2773, 0.7163, 0.7074], ["O", "4e", 0.3176, 0.5456, 0.6445], ["O", "4e", 0.4529, 0.1716, 0.8867], ["O", "4e", 0.4682, 0.592, 0.1609]], "relaxed_in": "optB88-vdW", "starting_structure": "a measured one from the Crystallography Open Database", "before_relaxation": {"space_group": "P2_1/c", "cell": {"a": 6.762, "b": 13.802, "c": 7.688, "beta": 124.09}, "sites": [["Na", "4e", 0.0267, 0.0094, 0.2456], ["Li", "4e", 0.462, 0.1995, 0.1383], ["H", "4e", 0.301, 0.6007, 0.064], ["Si", "4e", 0.0378, 0.7461, 0.7048], ["B", "4e", 0.2096, 0.1602, 0.6623], ["B", "4e", 0.308, 0.6507, 0.584], ["B", "4e", 0.471, 0.0022, 0.714], ["O", "4e", 0.0267, 0.1517, 0.7127], ["O", "4e", 0.115, 0.6584, 0.3491], ["O", "4e", 0.1843, 0.2241, 0.5105], ["O", "4e", 0.2543, 0.0506, 0.6239], ["O", "4e", 0.2673, 0.7182, 0.7102], ["O", "4e", 0.3154, 0.544, 0.648], ["O", "4e", 0.4511, 0.1725, 0.8802], ["O", "4e", 0.4701, 0.5949, 0.1638]]}}, "values": {"volume_Å3_per_atom": 9.91, "density_g_per_cm3": 2.45, "formation_energy_eV_per_atom": -2.51, "band_gap_eV": 5.37, "least_direct_gap_eV": 5.37, "magnetic_order": "none"}, "measured": ["Measured at 298 K: a = 6.762 Å, b = 13.802 Å, c = 7.688 Å and β = 124.09° (Whitfield et al., Acta Crystallographica B, 2007; COD 2102838). The relaxed volume is 0.1% larger. In the measured cell, the relaxed fractional coordinates put every atom but H within 0.22 Å of its measured place, and every H within 0.27 Å. A measured place of H is often rough, above all where it was found with X-rays, which hardly see H and put it too near the atom that it is bonded to. One Si atom's 4 nearest O in the measured crystal lie at a mean of 1.59 Å, and in the relaxed one the same atoms lie at a mean of 1.64 Å. Either the calculation or the measurement may be at fault, since published coordinates are often much less sure than the cell."], "notes_on_the_results": {"notes": ["Relaxed NaLiHSiB₃O₈: space group P2_1/c, 60 atoms in the primitive cell, 9.91 Å³ per atom, 2.45 g/cm³", "Neighbours: Na has 6 O at 2.24 to 2.75 Å [2 more O at 3.20 to 3.24 Å]. Li has 4 O at 1.88 to 2.01 Å [LiO₄, with angles of 102 to 121°; 1 more O at 2.68 Å]. H has 1 O at 0.98 Å, and faces 1 O at 2.07 Å (O–H···O 174°). Si has 4 O (2 at 1.63, 1 at 1.64 and 1 at 1.65 Å) [SiO₄ tetrahedron, angles 106 to 114°]. B1 and B2 have 4 O at 1.45 to 1.52 Å. B3 has 3 O (2 at 1.37 and 1 at 1.40 Å). O1 and O2 have 1 B at 1.47 to 1.50 Å, 1 Si at 1.64 to 1.65 Å (B–O–Si 123 to 128°) and 1 Na at 2.24 to 2.32 Å. O3 and O5 have 1 B at 1.48 Å, 1 Si at 1.63 Å (B–O–Si 134°) and 1 Li at 1.88 to 1.91 Å. O4 and O6 have 2 B at 1.37 to 1.52 Å (117 to 120° apart) and 2 Na at 2.45 to 2.75 Å. O7 has 2 B at 1.45 Å (120° apart) and 1 Li at 1.90 Å. O8 has 1 H at 0.98 Å, 1 B at 1.40 Å and 1 Li at 2.01 Å. The shortest Li–Si distance is 2.96 Å, Na–B 3.01 Å, Na–Si 3.47 Å, Na–Na 3.54 Å and Si–Si 3.84 Å.", "DFT ends in this structure both from the starting structure and from a learned potential's guess.", "Formation energy: −2.510 eV per atom, from bcc Na (space group Im-3m), bcc Li (space group Im-3m), H₂ molecules, Si (space group Fd-3m), α-rhombohedral B (space group R-3m) and O₂ molecules.", "Magnetism: no moments survive from a start with parallel spins.", "Band gap (optB88-vdW): 5.37 eV, direct, at Γ."]}, "run_times": {"this_calculation": ["The learned potential PET-MAD, first guess at the structure, which DFT may not use (60 atoms): 22 s on 4 vCPUs (AMD EPYC).", "VASP, optB88-vdW single point, 3 runs (60 atoms): from 4.5 min (8 k-points, spin-polarised, light settings) to 9.4 min (40 k-points) on 32 vCPUs (AMD EPYC), summing to 19 min.", "The learned potential PET-OMat, finite-difference Hessian to precondition DFT's relaxation, 2 runs (60 atoms): 19 to 24 s each on 4 vCPUs (AMD EPYC).", "VASP, optB88-vdW relaxation, 2 runs (60 atoms): 7.6 min (8 k-points, 3 steps) and 23 min (6 k-points, 12 steps) on 32 vCPUs (AMD EPYC).", "VASP, optB88-vdW single point with band energies (60 atoms, 18 k-points, bands at 79 k-points): 14 min on 32 vCPUs (AMD EPYC).", "Together these used 34 vCPU-hours."]}}